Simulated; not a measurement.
{"material": "amorphous Al₉₃Ba₇ oxide", "family": "amorphous high-κ oxides", "design": {"base": "Al", "second": "Ba", "second_percent": 7, "third": null, "third_percent": 0, "fourth": null, "fourth_percent": 0, "nitrogen": 0}, "nominal_atomic_percent": {"Al": 37.73, "Ba": 2.84, "O": 59.43}, "method": "One cell of this glass, which learned potentials quenched from the melt and DFT then relaxed. One cell's values scatter about the glass's. Springs kept the hot anions from pairing. So fast a quench leaves more disorder than a real glass has, and the composition may really crystallise or unmix. VASP then calculated the cells in r²SCAN+rVV10 at one k-point, without spin. A cell counts as relaxed if no force is over 0.15 eV/Å. A learned potential proposes how the ions follow a strain or a field, and directions in which it slides are pinned. That can leave one cell's modulus a fifth too high. The moduli are Voigt's averages, an upper bound. Neighbours are counted within 1.32 times the cation's usual distance to its three nearest anions, and their means are over the cations. The mean bond length averages each kind of bond's median. The formation energy is from the elements' crystals and molecules, whose runs had their own cutoff and k-meshes, with no correction. The electrons' responses are plain r²SCAN's. The spectrum is of independent electrons on a finer mesh, with the empty bands raised by HSE06's shift. Tauc's line is fitted where α is 30,000 to 200,000 per cm, and no gap is given where it ends well below the cells' lowest transitions. The index is at 633 nm, from ε∞ in a finite field, with that spectrum's dispersion.", "check_against_measurements": {"summary": "Against measurements on dense films and bulk glasses of oxides and oxynitrides, this method's mean error, and its root-mean-square error in a change, were: density 1% low and 5% (45 cases); Young's modulus 18% low and 21% (29 cases); index 1% high and 3% (34 cases); dielectric constant κ 3% low and 37% (76 cases); Tauc gap 13% low and 23% (31 cases, and 1 with no value). Over amorphous materials of all sorts, they were 1% high and 2% for 50 bond lengths, and 1% high and 13% for 53 coordination numbers. No formation energy or thermal conductivity was compared.", "properties": {"density": {"bar": "met", "least_change_taken_as_resolved": "12%"}, "Young's modulus": {"bar": "missed, with an error in a change of 21% (23% among films), against a bar of 11% and 64% for predicting no change", "least_change_taken_as_resolved": "26%"}, "refractive index": {"bar": "missed, with an error in a change of 4.1% among films, against a bar of 3.5% and 19% for predicting no change", "least_change_taken_as_resolved": "7%"}, "dielectric constant κ": {"bar": "missed, with an error in a change of 37% (45% among films), against a bar of 15% and 90% for predicting no change", "least_change_taken_as_resolved": "57%"}, "Tauc gap": {"bar": "missed, with an error in a change of 23%, against a bar of 9% and 39% for predicting no change", "least_change_taken_as_resolved": "26%"}, "mean bond length": {"bar": "missed, with an error in a change of 2.7% among films, against a bar of 2% and 22% for predicting no change", "least_change_taken_as_resolved": "4%"}, "mean coordination number": {"bar": "missed, with an error in a change of 13% (15% among films), against a bar of 10% and 69% for predicting no change", "least_change_taken_as_resolved": "17%"}}}, "atoms_in_the_cell": {"Al": 38, "Ba": 2, "O": 59}, "density_g_per_cm3": 3.303, "youngs_modulus_gpa": 151.252, "mean_coordination": 4.625, "mean_bond_length_angstrom": 1.896, "formation_energy_ev_per_atom": -3.245, "bulk_modulus_gpa": 124.23, "shear_modulus_gpa": 58.305, "failures": [], "structure_from_the_learned_potential": {"cubic_cell_side_angstrom": 10.412, "positions_angstrom": {"Al": [[2.455, 0.334, 9.674], [4.75, 8.634, 5.761], [8.265, 9.611, 10.063], [2.032, 8.137, 7.014], [5.171, 10.364, 9.332], [2.126, 5.975, 1.95], [6.297, 4.201, 9.206], [8.893, 5.208, 6.162], [3.967, 3.872, 3.243], [2.71, 0.666, 6.837], [10.372, 0.021, 4.564], [0.917, 3.516, 7.219], [10.091, 9.929, 7.981], [6.637, 3.718, 1.938], [3.492, 3.779, 8.113], [4.51, 6.635, 8.332], [9.217, 2.603, 2.801], [9.323, 8.219, 5.868], [8.838, 2.027, 5.82], [6.934, 6.79, 7.147], [6.161, 7.681, 0.377], [10.392, 0.043, 1.534], [4.36, 2.469, 0.34], [3.524, 5.937, 5.619], [1.657, 2.622, 1.589], [8.939, 2.279, 8.814], [4.479, 7.114, 2.857], [0.773, 5.962, 4.919], [1.144, 5.058, 10.07], [8.98, 6.885, 9.285], [2.74, 1.009, 4.098], [3.11, 7.803, 10.253], [6.786, 4.413, 4.645], [4.047, 3.001, 5.694], [2.337, 9.453, 2.109], [9.002, 4.367, 0.524], [6.222, 1.888, 7.381], [7.226, 10.056, 6.383]], "Ba": [[8.659, 7.04, 2.675], [6.189, 0.163, 2.702]], "O": [[7.538, 2.313, 2.459], [4.915, 3.211, 1.84], [9.534, 6.593, 5.192], [7.823, 8.353, 6.795], [4.4, 7.198, 4.65], [7.208, 4.254, 0.327], [7.274, 2.876, 8.45], [8.973, 0.562, 9.123], [3.758, 5.515, 2.555], [1.652, 4.31, 1.19], [7.051, 5.753, 5.746], [3.871, 1.294, 5.412], [0.104, 1.795, 1.785], [9.2, 0.149, 6.461], [6.773, 5.066, 3.035], [4.543, 3.797, 9.574], [3.725, 0.82, 8.41], [0.307, 4.666, 6.061], [3.157, 4.4, 4.875], [3.802, 5.365, 7.274], [9.586, 1.62, 4.252], [2.484, 2.723, 6.922], [6.058, 9.547, 5.137], [0.85, 9.935, 3.011], [3.515, 10.355, 2.966], [0.999, 6.175, 3.237], [9.426, 8.587, 9.138], [2.845, 7.561, 8.461], [2.668, 1.87, 0.318], [6.507, 9.275, 10.068], [1.342, 0.186, 8.223], [8.82, 9.795, 1.3], [3.023, 7.839, 1.964], [7.164, 1.478, 5.961], [1.937, 6.533, 0.241], [4.694, 6.99, 10.097], [5.876, 7.811, 2.109], [9.796, 3.21, 9.945], [1.399, 9.921, 0.59], [3.206, 9.303, 6.365], [3.711, 9.497, 10.193], [6.205, 0.18, 7.834], [9.925, 5.735, 10.222], [9.825, 2.573, 7.286], [5.316, 7.67, 7.14], [9.331, 4.251, 2.217], [8.323, 3.717, 5.294], [4.979, 3.087, 7.18], [7.74, 7.042, 0.097], [6.149, 5.738, 8.416], [0.329, 8.546, 6.902], [2.021, 6.822, 5.813], [5.314, 3.438, 4.468], [5.513, 1.257, 0.049], [8.643, 6.054, 7.75], [1.74, 4.26, 8.648], [2.612, 2.546, 3.11], [1.472, 0.61, 5.322], [9.261, 9.082, 4.371]]}}, "structure_relaxed_by_dft": {"cubic_cell_side_angstrom": 10.41, "positions_angstrom": {"Al": [[2.455, 0.331, 9.67], [4.746, 8.638, 5.757], [8.261, 9.615, 10.058], [2.025, 8.131, 7.005], [5.172, 10.364, 9.329], [2.134, 5.986, 1.95], [6.294, 4.202, 9.207], [8.891, 5.206, 6.16], [3.96, 3.87, 3.241], [2.706, 0.667, 6.837], [10.373, 0.027, 4.577], [0.912, 3.512, 7.223], [10.082, 9.932, 7.979], [6.63, 3.716, 1.938], [3.487, 3.784, 8.117], [4.511, 6.633, 8.329], [9.22, 2.6, 2.796], [9.323, 8.214, 5.863], [8.833, 2.029, 5.818], [6.93, 6.79, 7.144], [6.16, 7.678, 0.378], [10.396, 0.038, 1.541], [4.36, 2.467, 0.342], [3.52, 5.93, 5.62], [1.656, 2.622, 1.585], [8.927, 2.282, 8.815], [4.486, 7.109, 2.866], [0.774, 5.948, 4.913], [1.149, 5.066, 10.073], [8.98, 6.883, 9.284], [2.734, 1.001, 4.098], [3.106, 7.807, 10.237], [6.78, 4.413, 4.645], [4.039, 2.998, 5.696], [2.35, 9.45, 2.114], [9.001, 4.367, 0.526], [6.213, 1.886, 7.38], [7.225, 10.056, 6.376]], "Ba": [[8.664, 7.035, 2.674], [6.193, 0.16, 2.692]], "O": [[7.542, 2.313, 2.443], [4.911, 3.21, 1.842], [9.54, 6.59, 5.195], [7.818, 8.347, 6.781], [4.395, 7.195, 4.656], [7.207, 4.252, 0.33], [7.264, 2.876, 8.45], [8.963, 0.564, 9.114], [3.761, 5.513, 2.556], [1.667, 4.313, 1.188], [7.056, 5.752, 5.743], [3.863, 1.292, 5.413], [0.104, 1.793, 1.782], [9.19, 0.15, 6.458], [6.763, 5.066, 3.033], [4.539, 3.799, 9.578], [3.726, 0.813, 8.405], [0.306, 4.655, 6.057], [3.15, 4.396, 4.874], [3.8, 5.365, 7.275], [9.585, 1.624, 4.251], [2.481, 2.721, 6.931], [6.056, 9.546, 5.131], [0.869, 9.95, 3.021], [3.532, 10.345, 2.977], [0.994, 6.175, 3.231], [9.418, 8.588, 9.13], [2.846, 7.558, 8.449], [2.668, 1.866, 0.317], [6.504, 9.272, 10.066], [1.337, 0.19, 8.227], [8.823, 9.787, 1.299], [3.031, 7.831, 1.978], [7.16, 1.481, 5.963], [1.933, 6.545, 0.244], [4.692, 6.992, 10.092], [5.876, 7.814, 2.109], [9.791, 3.209, 9.945], [1.406, 9.914, 0.595], [3.2, 9.297, 6.359], [3.716, 9.496, 10.189], [6.204, 0.175, 7.832], [9.924, 5.733, 10.222], [9.815, 2.568, 7.285], [5.313, 7.67, 7.133], [9.339, 4.251, 2.22], [8.319, 3.717, 5.292], [4.972, 3.086, 7.182], [7.735, 7.034, 0.092], [6.149, 5.738, 8.41], [0.325, 8.548, 6.899], [2.017, 6.813, 5.812], [5.307, 3.438, 4.468], [5.519, 1.26, 0.045], [8.649, 6.054, 7.748], [1.737, 4.27, 8.647], [2.611, 2.538, 3.107], [1.471, 0.614, 5.333], [9.267, 9.083, 4.368]]}}, "run_times": ["melt and quench on the learned potential PET-MAD-S 1.6 (with VASP's single points, to correct its pressure), 6 runs (99 to 101 atoms): 2,718 to 7,644 s each on 4 vCPUs (AMD EPYC, Intel Xeon).", "r²SCAN+rVV10 relaxation in VASP, 6 runs (99 to 101 atoms): 227 to 1,222 s each on 16 vCPUs (AMD EPYC).", "r²SCAN response to a field in VASP, 4 runs (101 atoms): 559 to 1,292 s each on 16 vCPUs (AMD EPYC, Intel Xeon).", "r²SCAN+rVV10 force constants in VASP, 4 runs (101 atoms): 416 to 613 s each on 16 vCPUs (AMD EPYC, Intel Xeon).", "r²SCAN+rVV10 elastic constants in VASP, 6 runs (99 to 101 atoms): 611 to 1,339 s each on 16 vCPUs (AMD EPYC).", "HSE06 levels in VASP, 4 runs (101 atoms): 153 to 743 s each on 16 vCPUs (AMD EPYC).", "r²SCAN optical spectrum in VASP, 4 runs (101 atoms): 350 to 840 s each on 16 vCPUs (AMD EPYC, Intel Xeon)."]}